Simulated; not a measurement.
{"formula": "Sr2CoF6", "space_group": "P2_1/c", "property": "surface energy and band edges", "of": {"face": "(0 0 1)", "termination": "half a plane of Co, with F at 0.39 Å beneath it as cut"}, "method": {"name": "r²SCAN+U (U = 2.3 eV on Co) on a slab", "program": "dft"}, "notes": ["The cut leaves half of one plane on each side, and a face that ends in a whole plane can have very different values.", "The cut breaks 11.5 Sr–F (2.60 to 2.65 Å) and 8.6 Co–F (1.99 to 2.07 Å) bonds per nm², for the two new faces together.", "The slab is bare and stoichiometric. A learned potential (PET-OMat) chose its cut and starting positions, from which r²SCAN+U relaxed it.", "The remaining notes are on the crystal's structure and ground state.", "In our tests on five chlorides and bromides, the gap in r²SCAN with a U was up to 1.5 eV too narrow. We have tested no fluoride, whose gap may be several eV too narrow.", "r²SCAN+U can choose the wrong magnetic order, or give one to a crystal that really has none."], "caution": "Some of these results are doubtful; see the notes after them.", "structure": {"cell": {"a": 5.308, "b": 6.546, "c": 8.975, "beta": 121.91}, "sites": [["Sr", "4e", 0.2831, 0.1047, 0.7388], ["Co", "2a", 0, 0, 0], ["F", "4e", 0.1348, 0.0434, 0.251], ["F", "4e", 0.1964, 0.7148, 0.0627], ["F", "4e", 0.372, 0.1499, 0.0513]], "relaxed_in": "r²SCAN+U (U = 2.3 eV on Co)", "starting_structure": "a calculated one from the Alexandria database", "slab": {"atoms": 72, "thickness_A": 15.2, "surface_cell": {"a": 8.43, "b": 8.43, "gamma": 78.1}}}, "values": {"surface_energy_J_per_m2": null, "ionisation_energy_eV": null, "electron_affinity_eV": null}, "ground_state": {"method": "r²SCAN+U", "program": "dft", "energy_above_hull_meV_per_atom": 54, "magnetic_order": "ferromagnetic", "kind_of_order_is_decided_in_this_method": false}, "notes_on_the_results": {"notes": ["More than 3.5 Å below the face, neighbouring atoms move 0.6 Å against each other as the slab relaxes, so it may no longer be a piece of this crystal. So its figures are unreliable, and none is given as a value.", "In the slab, the orbitals that have a U started from the crystal's own filling. The free atoms were slightly shaken. Some or all of the outer Co ions ended in another filling than the crystal's. The outer ions' other fillings weren't searched, and one may lie lower.", "The remaining notes are on the crystal's structure and ground state.", "The magnetic order is undecided, since the lowest states are too close to rank with confidence."], "on_the_method": {"known_error": "None applies, since it gives no value."}}, "run_times": {"this_property": ["The learned potential PET-OMat, first guess at the structure, which DFT may not use (18 atoms): 9 s on 4 vCPUs (AMD EPYC).", "The learned potential PET-OMat, screening and relaxations of candidate slabs, 4 runs: from 82 s (at most 96 atoms, 1 face) to 5.3 min (at most 96 atoms, 13 faces) on 16 vCPUs (AMD EPYC), summing to 11 min.", "r²SCAN+U relaxation in a fixed cell, 11 runs (spin-polarised): from 26 s (18 atoms, 72 k-points, 5 steps) to 9.2 min (72 atoms, 4 k-points, cell with vacuum, 11 steps) on 16 vCPUs, summing to 30 min.", "r²SCAN+U single point, 15 runs (spin-polarised): from 7 s (18 atoms, 4×4×4 k-mesh) to 3.6 min (90 atoms, 12 k-points, cell with vacuum) on 16 vCPUs, summing to 21 min.", "r²SCAN+U single point with band energies, 3 runs (spin-polarised, cell with vacuum): from 2.0 min (54 atoms, 16 k-points, bands at 29 k-points) to 14 min (90 atoms, 12 k-points, bands at 17 k-points) on 16 vCPUs, summing to 20 min.", "r²SCAN+U single point with band energies, 2 runs (18 atoms, bands at 1 k-point, spin-polarised): 24 s (24 k-points) and 28 s (36 k-points) on 4 vCPUs (Intel Xeon).", "HSE06 single point with band energies (18 atoms, 24 k-points, bands at 2 k-points, spin-polarised): 35 s on 16 vCPUs (AMD EPYC).", "HSE06 single point, 3 runs (spin-polarised, cell with vacuum): from 28 min (36 atoms, 6 k-points) to 6.8 h (54 atoms, 4 k-points) on 16 vCPUs, summing to 10 h.", "Together these used 185 vCPU-hours.", "These runs were for 4 cuts of its faces together."]}}